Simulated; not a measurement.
{"formula": "La2Pd4InSb3", "space_group": "P-4m2", "property": "Bader charges", "method": {"name": "r²SCAN, with Bader's analysis of the density", "program": "our DFT code", "known_error": "In our tests on over 100 crystals, our DFT code's and VASP's mean charges of an element differed by 0.01 e in the median, and by about 0.3 e at most, in perchlorates, where our DFT code's match a calculation with all the electrons."}, "notes": ["Sites are numbered by element in the order of the structure's list, and are given only where an element's atoms differ by 0.05 e or more.", "A Bader charge is not an oxidation state: in a salt it's usually smaller, and in an alloy it also counts how the atoms share the space.", "Our own script averages the atoms' charges, and gives any maximum of the density on a bond between two like atoms of a non-metal or metalloid to those atoms.", "Electrons between the atoms, as in an electride, count as an atom's unless the density has a maximum there.", "The values leave out spin–orbit coupling."], "structure": {"cell": {"a": 4.537, "c": 11.022}, "sites": [["La", "2g", 0, 0.5, 0.2375], ["Pd", "1a", 0, 0, 0], ["Pd", "1b", 0.5, 0.5, 0], ["Pd", "2g", 0, 0.5, 0.6334], ["In", "1c", 0.5, 0.5, 0.5], ["Sb", "1d", 0, 0, 0.5], ["Sb", "2g", 0, 0.5, 0.8692]], "relaxed_in": "r²SCAN", "starting_structure": "a calculated one from the Alexandria database"}, "values": {"mean_charges_e": {"La": 1.61, "Pd": -0.75, "In": 0.33, "Sb": -0.17}, "charges_of_unlike_sites_e": {"Pd1": -0.61, "Pd2": -0.59, "Pd3": -0.91, "Sb1": -0.13, "Sb2": -0.19}, "mean_basin_volumes_Å3": {"La": 23.4, "Pd": 21.4, "In": 20.6, "Sb": 24.6}}, "ground_state": {"method": "r²SCAN", "program": "our DFT code", "energy_above_hull_meV_per_atom": 12, "magnetic_order": "none"}, "run_times": {"this_property": ["Our DFT code, r²SCAN single point with Bader charges (10 atoms, 384 k-points): 50 s on 4 vCPUs (AMD EPYC)."]}}